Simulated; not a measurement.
{"formula": "CaAgCoCl5", "space_group": "C2/c", "property": "electric field gradients and quadrupole couplings", "method": {"name": "r²SCAN+U+rVV10 (U = 2.3 eV on Co)", "program": "dft", "known_error": "In our tests on 74 crystals, none a known magnet or with a U, 83 quadrupole couplings lay typically 10% from the measured ones, but small ones can be far off, and in four salts with nearly degenerate d orbitals Fe's Mössbauer splittings were mostly 1.6 to 3 times too large."}, "notes": ["The gradients are for atoms at rest. Vzz is the tensor's principal value of largest size. A coupling is the size of eQVzz/h, for the isotope's tabulated quadrupole moment Q (Stone, IAEA, INDC(NDS)-0833, 2021). A site's number counts its element's sites in the structure's order.", "The gradients are those of the magnetic state, whose order, uneven filling of the orbitals or slight distortion can give a site a gradient or an asymmetry that the structure's symmetry forbids. Where it makes a site's atoms differ, the largest is given. An NQR line leaves out the hyperfine field of that order, which would split it.", "The remaining notes are on the crystal's structure and ground state.", "In our tests on five chlorides and bromides, the gap in r²SCAN with a U was up to 1.5 eV too narrow.", "r²SCAN+U+rVV10 can choose the wrong magnetic order, or give one to a crystal that really has none."], "caution": "Some of these results are doubtful; see the notes after them.", "values": {"sites": {"Ag": {"Vzz_1e21_V_per_m2": 8.64, "asymmetry": 0.79}, "Ca": {"Vzz_1e21_V_per_m2": 1.97, "asymmetry": 0.73, "isotope": "43Ca", "quadrupole_coupling_size_MHz": 1.95, "highest_NQR_line_MHz": 0.393}, "Co": {"Vzz_1e21_V_per_m2": 1.43, "asymmetry": 0.79, "isotope": "59Co", "quadrupole_coupling_size_MHz": 14.6, "highest_NQR_line_MHz": 2.91}, "Cl1": {"Vzz_1e21_V_per_m2": -7.12, "asymmetry": 0.69, "Vzz_axis": "at 90° to its shortest bond (to Ag)", "isotope": "35Cl", "quadrupole_coupling_size_MHz": 14.1, "highest_NQR_line_MHz": 7.57}, "Cl2": {"Vzz_1e21_V_per_m2": 8.74, "asymmetry": 0.51, "Vzz_axis": "towards a neighbouring Co", "isotope": "35Cl", "quadrupole_coupling_size_MHz": 17.3, "highest_NQR_line_MHz": 9.01}, "Cl3": {"Vzz_1e21_V_per_m2": 5.88, "asymmetry": 0.93, "Vzz_axis": "towards a neighbouring Co", "isotope": "35Cl", "quadrupole_coupling_size_MHz": 11.6, "highest_NQR_line_MHz": 6.59}}}, "structure": {"cell": {"a": 8.772, "b": 10.91, "c": 9.489, "beta": 114.97}, "sites": [["Ag", "4e", 0, 0.3507, 0.25], ["Ca", "4a", 0, 0, 0], ["Co", "4e", 0, 0.6711, 0.25], ["Cl", "4e", 0, 0.1151, 0.25], ["Cl", "8f", 0.1442, 0.2078, 0.6559], ["Cl", "8f", 0.1655, 0.4592, 0.9418]], "relaxed_in": "r²SCAN+U+rVV10 (U = 2.3 eV on Co)", "starting_structure": "a calculated one from the Alexandria database"}, "ground_state": {"method": "r²SCAN+U+rVV10", "program": "dft", "energy_above_hull_meV_per_atom": 81, "magnetic_order": "antiferromagnetic", "kind_of_order_is_decided_in_this_method": false}, "notes_on_the_results": {"notes": ["By Löwdin's projections, Cl1's p orbital along the axis of Vzz holds 1.92 electrons, and the two across it 1.82 each on average; Cl2's p orbital along the axis of Vzz holds 1.78 electrons, and the two across it 1.91 each on average; Cl3's p orbital along the axis of Vzz holds 1.79 electrons, and the two across it 1.90 each on average. These counts move charge from anions to cations, so they compare only between sites with like neighbours, and to about 0.03 electron. In our tests an imbalance of under 0.2 electron followed the gradient poorly.", "Where the asymmetry is near 1, Vzz's sign and axis say little.", "The remaining notes are on the crystal's structure and ground state.", "The magnetic order is undecided, since the lowest states are too close to rank with confidence.", "The gap depends on the order: in r²SCAN+U+rVV10 and on the same k-points, another state, with a net moment of 3.0 μB per formula unit, has a gap that is 0.06 eV narrower.", "The electrons with a U may settle in several states, and this is the lowest that a search found in this cell."]}, "run_times": {"this_property": ["r²SCAN+U+rVV10 single point with electric field gradients (32 atoms, 48 k-points, spin-polarised): 3.6 min on 16 vCPUs (Intel Xeon).", "r²SCAN+U+rVV10 single point (32 atoms, 48 k-points, spin-polarised): 1.7 min on 16 vCPUs (Intel Xeon).", "Together these used 85 vCPU-minutes."]}}